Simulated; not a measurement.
{"material": "amorphous SiO₂/largely crystalline HfO₂ with an oxide layer of 75% Ra and 25% Y", "family": "dipole layers between amorphous silica and largely crystalline hafnia", "design": {"dopant": "Ra", "codopant": "Y", "share": 25}, "added_cations_1e14_per_cm2": {"Ra": 5.44, "Y": 1.81}, "method": "Learned potentials made this structure. NEP89 quenched the two films, and PET-MAD relaxed them, and then, with every mass set to 25 u, melted the middle of the stack at 5000 K, held it at 3200 K for 4.5 ps, cooled it to 1400 K in 9 ps and then to 100 K, and relaxed it. r²SCAN at 500 eV (PAW, Γ point, dipole correction) then relaxed it for up to 12 steps, towards 0.12 eV/Å. Atoms tagged 0 stayed where the potentials put them, and those tagged 2 moved as one body. The undoped stacks' and crystalline oxides' values were calculated beforehand in the DFT code, with the same PAW files. A threshold shift is the vacuum step of a blank, which is the same stack with a layer of HfO₂, less this stack's.", "check_against_measurements": "This method missed its check: for six elements, differences between mean shifts were 0.32 V off, where 0.25 was allowed and predicting no change gives 0.44. That supports a large change's direction, and not its size. The other quantities are unchecked. No measured shift was compared for Ra. Measured with Y alone, in other stacks: −0.14 V for 0.1 nm of its oxide, and −0.22 V for 0.7 nm (Zheng et al., IEEE Transactions on Electron Devices, 2022).", "limits": "There is no silicon channel, gate metal or fixed charge, and the layer was put at the interface by hand. The potentials have no explicit long-range electrostatics. PET-MAD's energies favour large dipoles more than r²SCAN's do, so it probably exaggerates differences between layers. The slab's free faces can set its gap. The melt's height is fixed by an assumed volume for each oxide, which the added thickness mostly repeats.", "note": "This is one small glass. Its step scatters from glass to glass by 0.6 to 1.2 V, depending on the layer, so only the mean of many is a prediction. A state's shares are as the DFT code divides it among the atoms, and another division would give other shares.", "zero_of_the_shifts": "The blank only adds HfO₂ to HfO₂, which should shift nothing, yet its vacuum step lies 0.26 ± 0.05 V from that of the stack with no layer, for an unknown cause. So the zero of these shifts is unsure by about that much, and those from the blank were mostly more negative than the measured ones.", "threshold_shift_of_all_cells_V": {"mean": -0.952, "standard_error": 0.089, "cells": 128, "mean_from_the_stack_with_no_layer": -0.687}, "r2SCAN": {"vacuum_step_hafnia_less_silica_eV": -1.889, "slab_gap_eV": 3.647, "highest_filled_state_shares": {"O": 0.95, "Si": 0.04, "Hf": 0.0, "Ra": 0.0, "Y": 0.0}, "lowest_empty_state_shares": {"O": 0.57, "Si": 0.01, "Hf": 0.17, "Ra": 0.23, "Y": 0.03}, "threshold_shift_V": 0.389, "largest_force_left_eV_per_angstrom": 0.087, "dopants": {"Ra": {"effective_coordination_number": 7.08, "oxygen_bond_angstrom": 2.855, "share_of_its_oxygens_on_Si": 0.28, "share_of_its_oxygens_on_Hf": 0.87}, "Y": {"effective_coordination_number": 4.36, "oxygen_bond_angstrom": 2.207, "share_of_its_oxygens_on_Si": 0.78, "share_of_its_oxygens_on_Hf": 0.44}}, "Si_O_Si_bridges": 42, "oxygens_on_one_Si": 13, "O_O_bonds": 0}, "structure_from_the_learned_potentials": {"cell_angstrom": [10.5, 10.5, 30.0], "elements": "O Si O O O O Si O O O Si O O O Si O O Si O Si O Si O O O Si O Si Si O Si Si O O O O Si O O O O O Si O O O O O Si Si Si Si O O O O O O O O Si O O Si Si Si O O Si O Si O O Hf O Hf Hf Hf Hf O Hf O Hf Hf O O Hf O Hf O Hf O Hf O O Hf O O O Hf O Hf O O O O O O O O O O Hf O O O O O O O O O O O Hf Hf Hf O Hf O O Hf O O O O Hf O Hf O Hf O O O Ra Ra Ra O O O O Ra O Y Ra Ra O O Y O O", "tags": "01010000100110100100010101110100001000111101111011010101101111101001001111221122122112121211222211111221222112212122211112221221111212111222212111111111111111111", "positions_angstrom": [[2.121, 7.28, 5.271], [6.627, 8.093, 9.901], [10.264, 1.556, 8.006], [2.339, 2.662, 12.11], [2.691, 8.242, 7.761], [8.355, 8.876, 6.826], [4.831, 10.38, 6.155], [0.05, 10.174, 6.045], [1.017, 3.726, 14.048], [6.27, 8.581, 8.394], [0.687, 0.964, 6.782], [2.678, 7.849, 12.016], [3.192, 0.817, 9.959], [10.127, 7.461, 5.642], [1.761, 9.16, 12.628], [0.096, 8.623, 8.058], [5.405, 4.219, 6.421], [4.803, 5.906, 10.088], [1.073, 3.748, 7.611], [0.381, 2.865, 8.765], [3.674, 9.359, 5.576], [9.068, 3.589, 10.832], [3.021, 3.514, 5.748], [7.813, 4.495, 11.334], [0.8, 4.905, 5.287], [7.373, 8.135, 15.037], [6.121, 4.501, 13.594], [1.245, 3.817, 12.428], [0.868, 6.426, 5.855], [3.198, 5.974, 10.061], [1.425, 3.586, 6.036], [3.498, 0.993, 8.378], [4.831, 1.484, 5.681], [4.603, 10.494, 7.747], [9.312, 10.159, 9.92], [6.742, 6.724, 6.664], [9.913, 8.779, 6.596], [4.023, 2.496, 7.98], [7.926, 7.162, 9.878], [1.619, 5.407, 12.052], [2.546, 2.592, 16.003], [9.727, 3.889, 9.385], [6.857, 8.356, 6.908], [5.325, 7.358, 10.532], [2.052, 9.135, 14.244], [8.624, 2.054, 10.773], [5.184, 4.806, 11.171], [1.055, 6.288, 7.474], [2.186, 6.605, 11.111], [6.368, 4.118, 11.998], [1.317, 7.613, 8.364], [2.013, 3.949, 15.304], [0.813, 2.128, 5.633], [0.984, 4.688, 16.352], [2.126, 0.716, 7.525], [7.534, 8.473, 13.439], [5.987, 0.129, 13.102], [6.137, 9.443, 5.912], [8.625, 0.104, 12.438], [1.123, 7.279, 9.968], [7.226, 9.806, 12.49], [1.416, 2.48, 9.894], [8.794, 8.344, 15.841], [5.452, 5.758, 7.034], [9.412, 0.696, 11.115], [3.242, 7.932, 6.243], [4.287, 6.706, 6.428], [6.91, 9.276, 10.996], [4.372, 2.923, 6.436], [5.309, 5.519, 8.641], [2.019, 1.36, 11.059], [0.271, 8.594, 12.357], [5.186, 6.881, 19.943], [6.617, 0.775, 19.457], [2.609, 3.406, 22.708], [4.36, 4.82, 23.194], [4.997, 5.739, 15.063], [9.461, 3.526, 20.516], [4.359, 10.067, 23.207], [6.114, 5.932, 22.913], [6.76, 8.098, 20.32], [9.608, 3.402, 22.712], [0.859, 4.817, 23.194], [0.968, 5.135, 18.288], [2.803, 3.816, 18.374], [2.609, 0.68, 22.911], [9.7, 10.352, 20.314], [4.358, 8.693, 24.679], [6.604, 0.609, 16.476], [7.855, 3.444, 24.666], [5.952, 2.259, 14.057], [7.741, 2.309, 20.281], [9.61, 2.151, 24.296], [2.608, 8.654, 22.724], [4.356, 3.448, 24.664], [0.86, 10.065, 23.207], [10.327, 6.767, 17.869], [4.336, 4.543, 20.997], [3.152, 4.951, 14.812], [4.169, 5.393, 19.101], [7.466, 9.908, 17.948], [7.861, 4.818, 23.197], [0.859, 6.252, 24.724], [7.818, 4.737, 21.023], [4.36, 1.009, 24.724], [6.106, 3.407, 22.71], [6.107, 8.655, 22.724], [5.182, 1.731, 20.501], [6.28, 9.225, 15.599], [0.86, 1.008, 24.725], [0.862, 3.446, 24.664], [7.739, 10.218, 20.988], [2.61, 7.399, 24.303], [7.535, 1.66, 15.014], [7.865, 6.251, 24.727], [9.609, 0.674, 22.916], [6.111, 0.68, 22.913], [4.777, 5.878, 17.109], [9.807, 3.995, 18.554], [10.186, 9.952, 18.395], [0.933, 10.014, 21.127], [9.611, 5.93, 22.909], [9.607, 8.651, 22.722], [4.359, 6.253, 24.723], [6.104, 3.5, 20.662], [7.858, 10.065, 23.209], [6.11, 2.156, 24.294], [0.685, 4.668, 20.767], [4.245, 2.733, 17.128], [5.013, 0.991, 17.839], [9.006, 8.3, 20.042], [2.61, 2.156, 24.293], [5.544, 9.501, 19.797], [2.608, 5.932, 22.908], [4.812, 1.01, 15.266], [7.504, 1.882, 17.734], [8.949, 8.319, 17.982], [7.86, 1.006, 24.729], [9.611, 7.398, 24.303], [0.86, 8.693, 24.679], [6.111, 7.401, 24.305], [2.465, 6.452, 18.803], [7.855, 8.692, 24.68], [5.474, 3.801, 18.675], [1.078, 7.426, 20.781], [2.52, 2.013, 20.457], [7.559, 4.837, 17.276], [2.592, 10.488, 12.17], [5.435, 3.527, 15.79], [4.365, 7.543, 14.705], [10.317, 1.763, 20.008], [10.103, 1.623, 16.949], [7.269, 7.312, 18.484], [9.601, 8.239, 10.484], [4.442, 8.426, 17.614], [0.462, 7.081, 14.734], [6.941, 6.596, 15.271], [6.163, 2.53, 12.106], [4.279, 9.621, 14.04], [10.216, 3.748, 11.958], [0.472, 0.872, 11.508]]}, "structure_after_r2SCAN": {"cell_angstrom": [10.5, 10.5, 30.0], "elements": "O Si O O O O Si O O O Si O O O Si O O Si O Si O Si O O O Si O Si Si O Si Si O O O O Si O O O O O Si O O O O O Si Si Si Si O O O O O O O O Si O O Si Si Si O O Si O Si O O Hf O Hf Hf Hf Hf O Hf O Hf Hf O O Hf O Hf O Hf O Hf O O Hf O O O Hf O Hf O O O O O O O O O O Hf O O O O O O O O O O O Hf Hf Hf O Hf O O Hf O O O O Hf O Hf O Hf O O O Ra Ra Ra O O O O Ra O Y Ra Ra O O Y O O", "tags": "01010000100110100100010101110100001000111101111011010101101111101001001111221122122112121211222211111221222112212122211112221221111212111222212111111111111111111", "positions_angstrom": [[2.121, 7.28, 5.271], [6.855, 8.062, 9.832], [10.264, 1.556, 8.006], [2.58, 2.921, 11.932], [2.691, 8.242, 7.761], [8.355, 8.876, 6.826], [4.831, 10.38, 6.155], [0.05, 10.174, 6.045], [1.223, 3.715, 13.976], [6.27, 8.581, 8.394], [0.687, 0.964, 6.782], [2.937, 8.02, 12.012], [3.234, 0.903, 9.958], [10.127, 7.461, 5.642], [2.01, 9.298, 12.687], [0.096, 8.623, 8.058], [5.405, 4.219, 6.421], [4.949, 5.898, 10.131], [1.073, 3.748, 7.611], [0.381, 2.865, 8.765], [3.674, 9.359, 5.576], [9.179, 3.653, 10.881], [3.021, 3.514, 5.748], [7.872, 4.494, 11.357], [0.8, 4.905, 5.287], [7.664, 7.942, 14.995], [6.222, 4.382, 13.597], [1.433, 3.98, 12.374], [0.868, 6.426, 5.855], [3.361, 6.128, 10.127], [1.425, 3.586, 6.036], [3.498, 0.993, 8.378], [4.831, 1.484, 5.681], [4.603, 10.494, 7.747], [9.91, 10.329, 10.155], [6.742, 6.724, 6.664], [9.913, 8.779, 6.596], [4.023, 2.496, 7.98], [8.221, 7.262, 9.665], [1.833, 5.613, 12.173], [2.818, 2.365, 15.862], [9.69, 3.841, 9.36], [6.857, 8.356, 6.908], [5.672, 7.259, 10.604], [2.406, 9.26, 14.274], [8.816, 2.102, 11.069], [5.26, 4.728, 11.164], [1.055, 6.288, 7.474], [2.345, 6.785, 11.151], [6.438, 4.033, 11.998], [1.317, 7.613, 8.364], [2.246, 3.743, 15.242], [0.813, 2.128, 5.633], [1.234, 4.391, 16.356], [2.126, 0.716, 7.525], [7.71, 8.323, 13.381], [6.169, -0.011, 13.072], [6.137, 9.443, 5.912], [8.841, -0.008, 12.54], [1.222, 7.355, 10.005], [7.436, 9.704, 12.494], [1.329, 2.394, 9.924], [9.106, 8.076, 15.757], [5.452, 5.758, 7.034], [9.712, 0.808, 11.394], [3.242, 7.932, 6.243], [4.287, 6.706, 6.428], [7.266, 9.237, 10.937], [4.372, 2.923, 6.436], [5.309, 5.519, 8.641], [2.138, 1.479, 11.136], [0.549, 8.644, 12.478], [5.63, 6.533, 19.973], [6.993, 0.456, 19.5], [3.012, 3.041, 22.716], [4.762, 4.455, 23.202], [5.225, 5.582, 15.161], [9.849, 3.177, 20.505], [4.762, 9.702, 23.215], [6.516, 5.567, 22.922], [7.195, 7.753, 20.294], [10.01, 3.037, 22.72], [1.262, 4.452, 23.202], [1.306, 4.863, 18.262], [3.137, 3.511, 18.318], [3.011, 0.315, 22.919], [10.116, 10.035, 20.236], [4.76, 8.328, 24.687], [6.942, 0.429, 16.5], [8.258, 3.08, 24.675], [6.176, 2.148, 14.078], [8.124, 1.958, 20.348], [10.012, 1.786, 24.304], [3.011, 8.289, 22.732], [4.758, 3.083, 24.673], [1.263, 9.701, 23.215], [10.703, 6.51, 17.802], [4.73, 4.219, 21.033], [3.36, 4.824, 14.858], [4.534, 5.106, 19.126], [7.844, 9.678, 17.915], [8.264, 4.453, 23.205], [1.261, 5.887, 24.733], [8.213, 4.404, 21.038], [4.762, 0.644, 24.732], [6.509, 3.043, 22.718], [6.509, 8.29, 22.732], [5.563, 1.425, 20.512], [6.588, 9.054, 15.581], [1.262, 0.643, 24.734], [1.264, 3.081, 24.673], [8.172, 9.878, 20.999], [3.012, 7.034, 24.311], [7.774, 1.536, 14.997], [8.267, 5.887, 24.736], [10.012, 0.31, 22.924], [6.514, 0.315, 22.922], [5.101, 5.652, 17.176], [10.138, 3.772, 18.593], [10.583, 9.636, 18.311], [1.305, 9.688, 21.112], [10.013, 5.565, 22.918], [10.01, 8.286, 22.731], [4.762, 5.888, 24.731], [6.483, 3.19, 20.647], [8.26, 9.7, 23.217], [6.512, 1.791, 24.303], [1.07, 4.268, 20.869], [4.516, 2.456, 17.078], [5.346, 0.737, 17.846], [9.39, 7.985, 19.97], [3.013, 1.791, 24.301], [5.969, 9.183, 19.857], [3.01, 5.567, 22.917], [5.098, 0.889, 15.328], [7.854, 1.66, 17.756], [9.31, 8.046, 17.889], [8.262, 0.642, 24.737], [10.013, 7.033, 24.311], [1.262, 8.328, 24.687], [6.514, 7.036, 24.313], [2.801, 6.13, 18.889], [8.257, 8.327, 24.689], [5.827, 3.526, 18.686], [1.302, 7.035, 20.852], [2.892, 1.742, 20.482], [7.884, 4.573, 17.244], [2.726, 10.64, 12.146], [5.672, 3.384, 15.809], [4.464, 7.388, 14.946], [10.702, 1.442, 19.908], [10.43, 1.441, 16.967], [7.622, 7.068, 18.42], [9.72, 8.383, 10.69], [4.792, 8.22, 17.738], [1.167, 6.944, 14.806], [7.136, 6.436, 15.217], [6.278, 2.439, 12.104], [4.61, 9.428, 14.194], [10.409, 4.072, 11.852], [0.644, 1.228, 11.983]]}, "run_times": ["melt and quench of 2 cells with the learned potential PET-MAD, 64 runs (161 atoms): 4,298 to 8,013 s each on 4 vCPUs (AMD EPYC).", "r²SCAN relaxation, 128 runs (161 atoms): 317 to 2,439 s each on 16 vCPUs (AMD EPYC, Intel Xeon).", "HSE06 single point, 4 runs (161 atoms): 705 to 939 s each on 16 vCPUs (AMD EPYC, Intel Xeon)."]}